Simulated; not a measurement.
{"conductor": "Ru (hcp)", "grain_boundary": "asymmetric 53° boundary (12 -10 -2 3)/(-4 -6 10 13)", "guest": "C", "series": ["One C atom in each repeat of the asymmetric 53° boundary (12 -10 -2 3)/(-4 -6 10 13) of Ru (hcp)"], "method_of_the_energies": "Plane-wave PAW DFT in our DFT code, at 0 K, without vibrations or spin–orbit coupling. The periodic cell has 288 atoms, and two boundaries about 15 Å apart, which an inversion makes alike. r²SCAN relaxed its atoms (to 0.015 eV/Å, on a coarser mesh, and without the program's test for saddles) and its third vector. The energies are single points on a mesh of 16 k-points in the whole zone, in a single layer along the normal, with a Gaussian smearing of 0.15 eV extrapolated to none, and with the search for lower electronic states on. Those in PBEsol and RPBE are on r²SCAN's structures, scaled evenly to each method's own bulk volume. The plane waves fade out smoothly around 540 eV in r²SCAN, 510 eV in PBEsol and 510 eV in RPBE. The segregation energy is the cost of moving the guest to the boundary from the perfect crystal, so a negative one favours the boundary. In the perfect crystal the guest has the lowest of 3 forms that r²SCAN relaxed, in holes that a learned potential proposed or in an atom's place. That cell is fixed, and has 144 sites and 66 k-points. Any of the host's atoms that are gained or lost count at the bulk's energy. The clean boundary has the same cutoffs and k-points.", "method_of_the_resistance": "Landauer transmission at zero bias between two semi-infinite perfect crystals, from plane-wave PAW DFT in our DFT code, in r²SCAN, PBEsol and LAK (the meta-GGA of Lebeda, Aschebrock and Kümmel), all on one structure. The junction's potential comes from a slab of 432 atoms, with about 15 Å or more of each crystal, k-points that span 38 Å or more, a Gaussian smearing of 0.1 eV and no search for lower electronic states. Each crystal's potential comes from a bulk run of its own. The plane waves fade out smoothly around 540 eV in r²SCAN, 510 eV in PBEsol and 570 eV in LAK. The conductance per area, G, is averaged over the electrons' energies at 300 K, with the atoms at rest, and is summed over 42 inequivalent k-points in r²SCAN, on a fixed mesh of 10×8. With G₁ and G₂ the perfect crystals' ballistic conductances, the specific resistance is 1/G − (1/G₁ + 1/G₂)/2, a formula that takes the arriving electrons' directions to be randomised. 1 fΩ m² is 10⁻¹⁵ Ω m². The junction is one boundary of the periodic cell, cut midway to the next on each side, and not relaxed again. The program's second, refined self-consistent run was left out.", "structure_found_by": "The clean boundary is the lowest that r²SCAN relaxed after a search on learned potentials. The learned potential PET-MAD relaxed one C atom in each of 181 of the boundary's holes, which gave 123 unlike sites that lie within 4 Å of its plane and beside a disturbed atom. This series takes that potential's three lowest, and others spread evenly over its ranks. This one was number 1 from the lowest, and r²SCAN relaxed it, with no annealing. The guests repeat with the cell.", "tests": "For three lone O and C atoms at such boundaries in Ru and Cu, finer meshes at the boundary changed the segregation energy by at most 0.025 eV (2.5%). A finer sum over k-points, with 15 Å of each crystal in place of 11, changed the added resistance by at most 3% of itself. Thicker grains weren't tested with a guest. Without one, grains about 1.7 times as thick changed the resistance by 7% in MoSi2, by 4% in Cu and by under 2% in seven other conductors. On 15 ordered grain boundaries in 11 conductors, 25 Å of each crystal in the slab changed the resistance by at most 0.5%. As a second code, SIESTA with TBtrans repeated 21 of our smaller general boundaries and faults in PBEsol, on the same structures and by the same formula. Of those, 9 had guests, and all were drawn at random. Our DFT code's whole resistance differed from SIESTA's by a median 0.9%, and by at most 19%.", "lab_check": "We found no usable measurement of what a known amount of an impurity adds to a boundary's resistance. On elemental metals' clean boundaries this method missed its lab check, as in earlier studies, since real polycrystals resisted up to several times as much. These energies haven't been compared with measurements.", "geometry": {"chosen": "At random, from the boundaries with unlike planes on the two sides that fit a small periodic cell, are turned by over 15° and lie over 10° from a symmetric one. It stands for a general boundary, but isn't a draw from a real film's.", "lower grain": {"plane": "(12 -10 -2 3)", "along_x": "[-1 -4 5 -6]"}, "upper grain": {"plane": "(-4 -6 10 13)", "along_x": "[-1 -4 5 -6]"}, "disorientation_deg": 53, "that_smallest_equivalent_rotation's_axis_from_the_boundary's_normal_deg": 54, "largest_strain_of_either_grain_in_the_plane_percent": 0.12, "r²SCAN_lattice_constants_A": [2.704, 2.704, 4.262]}, "guests_per_nm2": 0.77, "segregation_energy_eV": {"r²SCAN": -1.56, "PBEsol": -1.64, "RPBE": -1.35}, "resistance": {"r²SCAN": {"specific_resistance_fOhm_m2": 0.781, "conductance_per_fOhm_m2": 0.7083, "perfect_crystal's_ballistic_conductance_per_fOhm_m2": {"lower grain": 1.47, "upper grain": 1.73}, "percent_of_channels_reflected": {"lower grain": 51.7, "upper grain": 58.9}, "percent_that_must_reflect_for_want_of_a_channel_at_the_same_wavevector_of_this_cell": {"lower grain": 0.0, "upper grain": 15.0}, "change_in_the_resistance_on_every_other_k_point_percent": 0.9}, "PBEsol": {"specific_resistance_fOhm_m2": 0.782, "conductance_per_fOhm_m2": 0.7062, "perfect_crystal's_ballistic_conductance_per_fOhm_m2": {"lower grain": 1.46, "upper grain": 1.72}, "percent_of_channels_reflected": {"lower grain": 51.6, "upper grain": 58.9}, "percent_that_must_reflect_for_want_of_a_channel_at_the_same_wavevector_of_this_cell": {"lower grain": 0.0, "upper grain": 15.0}, "change_in_the_resistance_on_every_other_k_point_percent": 0.7}, "LAK": {"specific_resistance_fOhm_m2": 0.789, "conductance_per_fOhm_m2": 0.7049, "perfect_crystal's_ballistic_conductance_per_fOhm_m2": {"lower grain": 1.47, "upper grain": 1.73}, "percent_of_channels_reflected": {"lower grain": 52.0, "upper grain": 59.2}, "percent_that_must_reflect_for_want_of_a_channel_at_the_same_wavevector_of_this_cell": {"lower grain": 0.0, "upper grain": 15.0}, "change_in_the_resistance_on_every_other_k_point_percent": 1.0}}, "its_range_across_methods_as_percent_of_their_mean": 1.0, "resistivity_that_one_such_boundary_across_a_line_every_10_nm_would_add_uOhm_cm": {"r²SCAN": 7.81, "PBEsol": 7.82, "LAK": 7.89}, "the_clean_boundary": {"r²SCAN_energy_J_m2": 2.04, "specific_resistance_fOhm_m2": {"r²SCAN": 0.787, "PBEsol": 0.787, "LAK": 0.795}}, "added_resistance": {"fOhm_m2": {"r²SCAN": -0.006, "PBEsol": -0.005, "LAK": -0.006}, "as_percent_of_the_clean": {"r²SCAN": -0.7, "PBEsol": -0.6, "LAK": -0.8}, "agreement": "It's within our margin of 1.5% in every method.", "fOhm_m2_on_every_other_k_point": {"r²SCAN": -0.004, "PBEsol": -0.004, "LAK": -0.004}}, "the_boundary": {"about": "In r²SCAN, against the perfect crystal with as many atoms. An atom is disturbed if its dozen or so nearest neighbours lie, as a root mean square, over 0.26 Å from their places on either side. Those counts, the distances and the holes are of the host's atoms alone. A guest's neighbours reach to 1.25 times its shortest bond to another element, allowing for the atoms' sizes.", "guests": [{"height_over_the_boundary's_plane_A": -0.1, "neighbours_A": [["Ru", 2.05], ["Ru", 2.08], ["Ru", 2.1], ["Ru", 2.19], ["Ru", 2.28], ["Ru", 2.34], ["Ru", 2.46]], "Voronoi_volume_A3": 10.0, "Bader_charge_e": -0.85}], "the_guest_in_the_bulk": {"sort": "an added atom", "neighbours_A": [["Ru", 2.0], ["Ru", 2.0], ["Ru", 2.0], ["Ru", 2.0], ["Ru", 2.0], ["Ru", 2.0]], "Voronoi_volume_A3": 8.0, "Bader_charge_e": -0.9}, "farthest_that_a_host_atom_moved_A": 0.09, "with_the_guests": {"repeat's_area_A2": 129.8, "excess_volume_A3_per_A2": 0.27, "disturbed_atoms_per_nm2": 33.9, "thickness_of_their_layer_A": 5.7, "change_in_pairs_within_3.24_A_per_nm2": {"Ru–Ru": -14.6}, "shortest_distances_A": {"Ru–Ru": {"here": 2.32, "in_the_bulk": 2.64}}, "roomiest_hole's_distance_to_its_atoms_A": {"here": 2.17, "in_the_bulk": 1.89}}, "clean": {"repeat's_area_A2": 129.8, "excess_volume_A3_per_A2": 0.25, "disturbed_atoms_per_nm2": 33.9, "thickness_of_their_layer_A": 5.7, "change_in_pairs_within_3.24_A_per_nm2": {"Ru–Ru": -14.6}, "shortest_distances_A": {"Ru–Ru": {"here": 2.32, "in_the_bulk": 2.64}}, "roomiest_hole's_distance_to_its_atoms_A": {"here": 2.17, "in_the_bulk": 1.89}}}, "structure": {"repeat_in_the_plane_A": [[11.129, 0.0, 0.0], [1.6223, 11.665, 0.0]], "lower_crystal": {"fills_the_heights_below_A": 0.0, "vectors_A": [[11.129, 0.0, 0.0], [1.6223, 11.665, 0.0], [-1.6306, -4.7782, 0.208]], "atoms_A": [["Ru", 2.94, 4.907, -0.087], ["Ru", 1.634, 3.527, 1.751]]}, "atoms_between_A": [["Ru", 9.81, 6.756, 0.09], ["Ru", 1.308, 0.13, 0.118], ["Ru", 8.184, 1.975, 0.27], ["Ru", 1.294, 7.018, 0.345], ["Ru", 8.172, 8.872, 0.519], ["Ru", 10.805, 2.239, 0.523], ["Ru", 6.546, 4.088, 0.679], ["Ru", 10.781, 9.122, 0.756], ["Ru", 9.159, 4.343, 0.916], ["Ru", 6.524, 10.98, 0.923], ["Ru", 4.905, 6.186, 1.133], ["Ru", 9.147, 11.232, 1.187], ["Ru", 3.268, 1.406, 1.307], ["Ru", 7.524, 6.457, 1.372], ["Ru", 5.879, 1.679, 1.569], ["Ru", 3.248, 8.321, 1.572], ["Ru", 1.654, 3.53, 1.736], ["Ru", 5.869, 8.577, 1.78], ["Ru", 1.612, 10.414, 1.967], ["Ru", 4.286, 3.761, 1.98], ["Ru", 11.127, 5.643, 2.171], ["Ru", 4.234, 10.678, 2.24], ["Ru", 9.503, 0.839, 2.351], ["Ru", 2.618, 5.904, 2.435], ["Ru", 0.993, 1.119, 2.599], ["Ru", 9.503, 7.749, 2.631], ["Ru", 7.838, 2.962, 2.778], ["Ru", 12.102, 8.012, 2.856], ["Ru", 10.479, 3.246, 3.0], ["Ru", 7.842, 9.858, 3.034], ["Ru", 6.253, 5.044, 3.214], ["Ru", 10.466, 10.112, 3.28], ["Ru", 8.872, 5.285, 3.418], ["Ru", 4.569, 0.3, 3.455], ["Ru", 7.158, 0.558, 3.627], ["Ru", 4.568, 7.199, 3.63], ["Ru", 2.96, 2.362, 3.802], ["Ru", 7.166, 7.49, 3.816], ["Ru", 5.579, 2.619, 4.099], ["Ru", 2.887, 9.287, 4.101], ["Ru", 1.341, 4.49, 4.251], ["Ru", 5.529, 9.544, 4.32], ["Ru", 3.986, 4.79, 4.4], ["Ru", 12.4, 11.397, 4.405], ["Ru", 10.837, 6.598, 4.669], ["Ru", 9.141, 1.861, 4.679], ["Ru", 3.852, 11.642, 4.76], ["Ru", 2.291, 6.86, 4.94], ["Ru", 0.658, 2.13, 4.997], ["Ru", 9.131, 8.782, 5.09], ["Ru", 7.551, 3.858, 5.363], ["Ru", 7.465, 10.867, 5.506], ["Ru", 11.727, 8.947, 5.537], ["Ru", 10.175, 4.188, 5.581], ["Ru", 8.483, 6.348, 5.639], ["Ru", 5.932, 6.063, 5.648], ["Ru", 10.028, 11.158, 5.677], ["Ru", 4.232, 1.239, 5.955], ["Ru", 4.24, 8.118, 6.049], ["Ru", 2.848, 3.353, 6.151], ["Ru", 6.924, 8.52, 6.509], ["Ru", 5.391, 3.536, 6.69], ["C", 11.983, 7.295, 6.73], ["Ru", 0.429, 0.472, 6.746], ["Ru", 5.042, 10.418, 6.801], ["Ru", 6.811, 1.358, 6.812], ["Ru", 3.792, 5.571, 6.837], ["Ru", 1.217, 5.259, 6.924], ["Ru", 9.337, 1.888, 7.044], ["Ru", 2.488, 9.722, 7.264], ["Ru", 10.122, 6.361, 7.416], ["Ru", 7.496, 6.015, 7.78], ["Ru", 11.211, 10.898, 7.79], ["Ru", 8.551, 10.545, 7.868], ["Ru", 1.578, 2.466, 7.883], ["Ru", 5.272, 7.262, 8.122], ["Ru", 10.472, 3.871, 8.18], ["Ru", 2.59, 7.196, 8.2], ["Ru", 7.792, 3.558, 8.291], ["Ru", 4.704, 0.261, 8.362], ["Ru", 11.462, 8.404, 8.435], ["Ru", 2.044, 0.019, 8.608], ["Ru", 8.791, 8.109, 8.791], ["Ru", 5.501, 4.813, 8.868], ["Ru", 2.89, 4.54, 9.007], ["Ru", 10.785, 1.211, 9.08], ["Ru", 6.555, 9.403, 9.1], ["Ru", 8.18, 0.959, 9.159], ["Ru", 3.951, 9.136, 9.399], ["Ru", 11.812, 5.826, 9.469], ["Ru", 5.911, 2.267, 9.491], ["Ru", 9.192, 5.527, 9.712], ["Ru", 1.698, 10.369, 9.812], ["Ru", 3.265, 2.034, 9.827], ["Ru", 10.173, 10.104, 10.04], ["Ru", 6.892, 6.818, 10.111], ["Ru", 0.983, 3.274, 10.245], ["Ru", 4.234, 6.57, 10.331], ["Ru", 7.873, 11.35, 10.399], ["Ru", 9.468, 2.999, 10.471], ["Ru", 1.958, 7.848, 10.637], ["Ru", 5.285, 11.12, 10.667], ["Ru", 7.199, 4.253, 10.86], ["Ru", 10.468, 7.577, 10.862], ["Ru", 1.34, 0.716, 11.09], ["Ru", 4.6, 3.98, 11.1], ["Ru", 8.191, 8.835, 11.238], ["Ru", 9.847, 0.426, 11.323], ["Ru", 2.306, 5.257, 11.492], ["Ru", 5.573, 8.581, 11.514], ["Ru", 7.539, 1.706, 11.625], ["Ru", 10.817, 5.009, 11.752], ["Ru", 3.313, 9.825, 11.869], ["Ru", 4.932, 1.455, 11.906], ["Ru", 11.796, 9.567, 12.133], ["Ru", 8.527, 6.269, 12.134], ["Ru", 2.642, 2.711, 12.304], ["Ru", 5.907, 6.003, 12.364], ["Ru", 9.503, 10.821, 12.518], ["Ru", 11.142, 2.457, 12.554], ["Ru", 3.614, 7.284, 12.74], ["Ru", 6.9, 10.572, 12.741], ["Ru", 8.86, 3.711, 12.929], ["Ru", 0.993, 7.019, 12.97], ["Ru", 2.987, 0.166, 13.134], ["Ru", 6.237, 3.46, 13.174], ["Ru", 9.833, 8.279, 13.34], ["Ru", 1.98, 11.565, 13.38], ["Ru", 3.942, 4.722, 13.57], ["Ru", 7.215, 8.024, 13.587], ["Ru", 9.177, 1.171, 13.765], ["Ru", 1.342, 4.457, 13.802], ["Ru", 4.931, 9.284, 13.97], ["Ru", 6.578, 0.915, 13.987], ["Ru", 10.174, 5.724, 14.195], ["Ru", 2.308, 9.026, 14.213], ["Ru", 4.286, 2.173, 14.372], ["Ru", 7.559, 5.465, 14.434], ["Ru", 11.149, 10.282, 14.589], ["Ru", 1.66, 1.913, 14.63], ["Ru", 5.253, 6.727, 14.812], ["Ru", 8.531, 10.022, 14.84], ["Ru", 10.503, 3.177, 15.009], ["Ru", 2.634, 6.472, 15.049]], "upper_crystal": {"fills_the_heights_above_A": 15.131, "vectors_A": [[11.129, 0.0, 0.0], [1.6223, 11.665, 0.0], [-5.8868, -3.5539, 0.2078]], "atoms_A": [["Ru", 3.951, 4.722, 13.555], ["Ru", 2.644, 6.471, 15.044]]}}, "run_times": ["relaxations of the guest in the boundary's holes, on the learned potential PET-MAD (288 atoms): 882 s on 32 vCPUs (AMD EPYC).", "r²SCAN relaxation of the boundary with its guest, in our DFT code (288 atoms): 24 s on one H200.", "r²SCAN single points of the grains' perfect crystals, in our DFT code, 2 runs (2 atoms): 6 to 27 s each on one H200.", "r²SCAN relaxation of the clean boundary, in our DFT code (286 atoms): 12 s on one H200.", "relaxations of the guest in the perfect crystal's holes, on the learned potential PET-MAD (145 atoms): 63 s on 16 vCPUs (Intel Xeon).", "r²SCAN relaxation of the guest in the perfect crystal, in our DFT code, 3 runs (144 to 145 atoms): 190 to 307 s each on 16 vCPUs (AMD EPYC).", "r²SCAN single point of the perfect supercell, in our DFT code (144 atoms): 56 s on 16 vCPUs (AMD EPYC).", "r²SCAN single point of the guest in the perfect crystal, in our DFT code (145 atoms): 96 s on one H200.", "r²SCAN single point of the perfect supercell, in our DFT code (144 atoms): 72 s on one H200.", "PBEsol relaxation of the bulk, in our DFT code (2 atoms): 8 s on 16 vCPUs (AMD EPYC).", "PBEsol single point of the guest in the perfect crystal, in our DFT code (145 atoms): 54 s on one H200.", "PBEsol single point of the perfect supercell, in our DFT code (144 atoms): 40 s on one H200.", "RPBE relaxation of the bulk, in our DFT code (2 atoms): 9 s on 16 vCPUs (AMD EPYC).", "RPBE single point of the guest in the perfect crystal, in our DFT code (145 atoms): 67 s on one H200.", "RPBE single point of the perfect supercell, in our DFT code (144 atoms): 44 s on one H200.", "r²SCAN single point of the bicrystal with its guests, in our DFT code (288 atoms): 118 s on one H200.", "PBEsol single point of the bicrystal with its guests, in our DFT code (288 atoms): 68 s on one H200.", "PBEsol single points of the grains' perfect crystals, in our DFT code (2 atoms): 13 s on one H200.", "RPBE single point of the bicrystal with its guests, in our DFT code (288 atoms): 68 s on one H200.", "RPBE single points of the grains' perfect crystals, in our DFT code (2 atoms): 12 s on one H200.", "r²SCAN single point of the bicrystal, in our DFT code (286 atoms): 119 s on one H200.", "PBEsol single point of the bicrystal, in our DFT code (286 atoms): 53 s on one H200.", "RPBE single point of the bicrystal, in our DFT code (286 atoms): 68 s on one H200.", "r²SCAN transmission in our DFT code, 2 runs (431 to 432 atoms): 468 to 478 s each on one H200.", "PBEsol transmission in our DFT code, 2 runs (431 to 432 atoms): 419 to 439 s each on one H200.", "LAK transmission in our DFT code, 2 runs (431 to 432 atoms): 505 to 522 s each on one H200.", "r²SCAN relaxation of the boundary with its guests taken out again, in our DFT code (286 atoms): 18 s on one H200."]}